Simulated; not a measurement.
{"formula": "Ba3GaGe3", "space_group": "Imm2", "property": "phonon-limited electrical resistivity", "method": {"name": "Harmonic phonons and their coupling to the electrons by linear response in r²SCAN, without spin–orbit coupling, and then the Boltzmann equation, whose result our own script scales to the converged plasma energy", "program": "dft", "known_error": "In our tests it gave 0.35 to 1.6 times the measured resistivities of 37 compounds, and typically 0.85 times."}, "notes": ["The mesh of phonons stands for a supercell 13 Å wide. The electrons' smearing of 0.4 eV, with which the phonons were calculated, can hide a weak charge-density wave. For the sums over the Fermi surface, the phonons and their coupling were interpolated onto a much denser mesh.", "The resistivity that is given without an axis is the inverse of the conductivity's mean over directions, the mean free path is a mean too, and the plasma energy a root mean square.", "In our tests on 20 superconductors, λ in r²SCAN was typically 1.5 times the value inferred from experiment."], "caution": "Some of these results are doubtful; see the notes after them.", "values": {"resistivity_300K_microohm_cm": 130, "resistivity_by_axis_300K_microohm_cm": {"a": 56, "b": 210, "c": 1000}, "resistivity_rise_300K_percent_per_K": 0.34, "resistivity_77K_microohm_cm": 28, "resistivity_of_8nm_wire_along_best_of_three_axes_300K_microohm_cm": 64, "current_weighted_mean_free_path_300K_nm": 3.1, "drude_lifetime_300K_fs": 6.0, "electronic_thermal_conductivity_by_wiedemann_franz_300K_W_per_m_K": 5.8, "plasma_energy_eV": 2.5, "plasma_energy_by_axis_eV": {"a": 3.8, "b": 2.0, "c": 0.82}, "root_mean_square_fermi_speed_1e6_m_per_s": 0.45, "states_of_both_spins_at_fermi_level_per_eV_per_atom": 0.37, "electron_phonon_coupling_lambda": 0.68, "transport_electron_phonon_coupling": 0.71, "phonon_energy_below_which_half_of_the_transport_coupling_lies_meV": 8.0, "phonon_energy_below_which_half_of_the_resistivity_at_77K_lies_meV": 7.5}, "structure": {"cell": {"a": 4.294, "b": 5.07, "c": 19.785}, "sites": [["Ba", "2a", 0, 0, 0], ["Ba", "2a", 0, 0, 0.365], ["Ba", "2b", 0, 0.5, 0.6778], ["Ga", "2b", 0, 0.5, 0.2462], ["Ge", "2a", 0, 0, 0.5446], ["Ge", "2a", 0, 0, 0.8149], ["Ge", "2b", 0, 0.5, 0.1187]], "relaxed_in": "r²SCAN", "starting_structure": "a calculated one from the Alexandria database"}, "ground_state": {"method": "r²SCAN", "program": "dft", "energy_above_hull_meV_per_atom": 12, "magnetic_order": "none"}, "notes_on_the_results": {"notes": ["In μΩ cm, the resistivity is 1207 times the transport coupling, λ_tr, over the square of the plasma energy in eV, times 0.99 for how fully 300 K excites the phonons, and times 0.96 for the rest: the current favours the states that scatter least, and the bands change within kT of the Fermi level. The rise with temperature and the value at 77 K are by Ziman's formula, which at 77 K lay 10 to 80% above the full Boltzmann equation in our tests.", "The wire is a square one along a, the best of three directions at right angles, whose walls scatter every electron diffusely. Wires in other directions may differ: in our two tests on cubic metals, they gave up to 7% more in NiAl, and about twice as much in ReO₃.", "The mean free path isn't scaled to the converged plasma energy, and its convergence with the mesh for the Fermi surface wasn't checked. With an eighth of the points on the mesh for the Fermi surface, the resistivity comes out 3% higher, and changes by up to 3% along single directions, and the wire's differs by 3%. The full mesh's density of states is within 3% of the converged one. The phonons' own mesh wasn't refined. The phonons were calculated directly at none of the wavevectors that would double the primitive cell, so an instability there could be missed."]}, "run_times": {"this_property": ["r²SCAN single point, 2 runs (7 atoms): 11 s (48 k-points) and 31 s (480 k-points) on 4 vCPUs (Intel Xeon).", "r²SCAN relaxation (7 atoms, 240 k-points, 3 steps): 9 s on 16 vCPUs (Intel Xeon).", "r²SCAN DFPT electron–phonon coupling with its ground state, Boltzmann resistivity and Eliashberg equations (7 atoms, 243 k-points, 9-point q-mesh, 4,608-point fine k- and q-mesh): 21 min on 60 vCPUs (Intel Xeon).", "Together these used 21 vCPU-hours."]}}